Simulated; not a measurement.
{"formula": "LiIrF6", "space_group": "R-3", "property": "magnetic ground state among collinear orders", "method": {"name": "r²SCAN", "program": "dft", "known_error": "On insulators without a U in our tests, it told rightly whether a magnet has a net moment or is an antiferromagnet in 124 of 135, missed measured ordered moments by 0.4 μB on average, and gave an order to 9 of 22 that really have none. Its competing phases and elements may have used one too. Put on one zero, their energies agreed within 0.13 meV per atom in nine of ten, but about one magnetic run in fifty ended in another state."}, "notes": ["The moments are spins alone, and a site's is that within a sphere whose radius is about 0.4 of its atom's shortest bond. That holds only a third to three quarters of a 4d or 5d ion's spin.", "The values with spin–orbit coupling rest on a further run, with no atom moved and the spins started along c. All the others leave it out.", "The magnetic orders were compared without spin–orbit coupling, which is strong on Ir, and can change which is lowest."], "caution": "Some of these results are doubtful; see the notes after them.", "structure": {"cell": {"a": 4.995, "c": 13.638}, "sites": [["Li", "3a", 0, 0, 0], ["Ir", "3b", 0, 0, 0.5], ["F", "18f", 0.0133, 0.3753, 0.2477]], "relaxed_in": "r²SCAN", "starting_structure": "a measured one from the Crystallography Open Database"}, "values": {"magnetic_order": "antiferromagnetic", "kind_of_order_is_decided_in_this_method": true, "net_moment_μB_per_formula_unit": 0.0, "site_moments_μB": {"Ir": [0.9, -0.9], "F": [0.11, -0.11, 0.08, -0.08]}, "with_spin_orbit": {"sizes_of_spin_moments_μB": {"Ir": 0.78}}, "without_it_on_the_same_k_points": {"sizes_of_spin_moments_μB": {"Ir": 0.9}}, "list_of_orders_from_another_structure_or_filling": [{"order": "the ground state's order (spins opposed in 2/3 of the Ir–Ir pairs at 4.98 Å, half at 5.37 Å and half at 7.32 Å)", "energy_meV_per_magnetic_atom": -56}, {"order": "spins opposed in 2/3 of the Ir–Ir pairs at 4.98 Å, 2/3 at 5.37 Å and 1/3 at 7.32 Å", "energy_meV_per_magnetic_atom": -56}, {"order": "spins opposed in 2/3 of the Ir–Ir pairs at 4.98 Å, 1/3 at 5.37 Å and all at 7.32 Å", "energy_meV_per_magnetic_atom": -56}, {"order": "spins opposed in 2/3 of the Ir–Ir pairs at 4.98 Å, 2/3 at 5.37 Å and none at 7.32 Å", "energy_meV_per_magnetic_atom": -55}, {"order": "parallel spins", "energy_meV_per_magnetic_atom": 0}]}, "ground_state": {"method": "r²SCAN", "program": "dft", "energy_above_hull_meV_per_atom": 0}, "notes_on_the_results": {"notes": ["By their coarse meshes of k-points, the list's energies can be several meV off.", "Spins are opposed in 2/3 of the Ir–Ir pairs at 4.99 Å and in half at 5.38 Å.", "This is the lowest state found from ten collinear starts. The list's distances and energies, per Ir, are from rougher runs with fewer k-points, on the structure to which parallel spins first relaxed. With the two compared states relaxed and with the full k-points, this state lies 1.3 meV per Ir below parallel spins. The list leaves out further states, from −54 up. In the list, the state at 0 is a metal.", "The starting structure's symmetry leaves electrons in a partly filled degenerate level, which this order's lower symmetry splits. Parallel spins weren't found with the same distortion, so the small difference between the two may hold more than a coupling of the spins.", "In its magnetic order, a distortion strains the crystal by up to 1.0% and shifts atoms by up to 0.03 Å, which is averaged out in the structure that is given. Before that averaging, Ir has 6 F (4 at 1.88 and 2 at 1.91 Å).", "The list is from before parallel spins gained 72 meV per Ir, so its differences hold much of that gain, and aren't couplings of the spins.", "Without a U, the gap in r²SCAN of a compound with moments on an open d shell can be several times too narrow.", "By the formula's charges, its Ir has four 5d electrons, and in an octahedron spin–orbit coupling usually leaves such an ion with no moment (J = 0). So the real crystal may well have no moments on Ir, and no order of them. In our tests K₂OsBr₆ and Ba₂YIrO₆ kept their moments even with the coupling, though both are really non-magnetic (Warzanowski et al., doi:10.1103/PhysRevB.108.125120, 2023; and Hammerath et al., arXiv:1707.06027, 2017)."]}}